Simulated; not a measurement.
{"formula": "Hf2ON2", "space_group": "P1", "property": "elastic stiffness", "method": {"name": "r²SCAN, from the stresses under strains of about 1% with the atoms relaxed, at 0 K", "program": "dft", "known_error": "In our tests of r²SCAN on semiconductors and insulators without moments, the bulk modulus was typically 6% from the measured one (167 crystals), and the shear modulus 4%, mostly too high (57)."}, "notes": ["The constants are the independent ones, in Voigt's notation, with x along a and y in the plane of a and b.", "The first three moduli are a polycrystal's, as Hill's means of Reuss's and Voigt's bounds, and they give the sound speeds and the Debye temperature. The hydrostatic bulk modulus is a single crystal's, in the limit of zero pressure. The minimum conductivity is Cahill's estimate of what vibrations alone would carry in the same solid fully disordered, at high temperature, and isn't the crystal's.", "An elastically stable crystal can still have unstable vibrations.", "The values leave out spin–orbit coupling.", "The remaining notes are on the crystal's structure and ground state.", "The gap in r²SCAN is typically 20 to 30% too narrow, by our tests."], "structure": {"cell": {"a": 8.682, "b": 8.698, "c": 8.708, "alpha": 109.31, "beta": 109.46, "gamma": 109.4}, "sites": [["Hf", "1a", 0, 0, 0], ["Hf", "1a", 0.0009, 0.4946, 0.5058], ["Hf", "1a", 0.0414, 0.2893, 0.8243], ["Hf", "1a", 0.2153, 0.2554, 0.547], ["Hf", "1a", 0.2511, 0.046, 0.7928], ["Hf", "1a", 0.2645, 0.5433, 0.2958], ["Hf", "1a", 0.2831, 0.8254, 0.0491], ["Hf", "1a", 0.4671, 0.7844, 0.7496], ["Hf", "1a", 0.4935, 0.0641, 0.5754], ["Hf", "1a", 0.5007, 0.5711, 0.0822], ["Hf", "1a", 0.5311, 0.2798, 0.3179], ["Hf", "1a", 0.7155, 0.7561, 0.5416], ["Hf", "1a", 0.7454, 0.0401, 0.3], ["Hf", "1a", 0.7558, 0.5509, 0.809], ["Hf", "1a", 0.7722, 0.3156, 0.0387], ["Hf", "1a", 0.9647, 0.7889, 0.2588], ["O", "1a", 0.0047, 0.2644, 0.066], ["O", "1a", 0.0236, 0.5842, 0.3046], ["O", "1a", 0.1999, 0.7597, 0.7573], ["O", "1a", 0.4829, 0.3134, 0.5556], ["O", "1a", 0.5203, 0.8018, 0.0179], ["O", "1a", 0.7843, 0.2989, 0.779], ["O", "1a", 0.8018, 0.5505, 0.5723], ["O", "1a", 0.987, 0.0521, 0.2545], ["N", "1a", 0.0209, 0.7668, 0.0309], ["N", "1a", 0.2155, 0.9907, 0.5145], ["N", "1a", 0.2372, 0.5702, 0.0535], ["N", "1a", 0.2582, 0.5014, 0.5278], ["N", "1a", 0.2843, 0.0831, 0.0632], ["N", "1a", 0.2979, 0.3109, 0.8235], ["N", "1a", 0.4799, 0.4922, 0.2841], ["N", "1a", 0.4878, 0.8088, 0.5165], ["N", "1a", 0.5107, 0.0244, 0.3263], ["N", "1a", 0.5233, 0.0683, 0.8374], ["N", "1a", 0.7037, 0.5202, 0.0173], ["N", "1a", 0.7121, 0.7712, 0.8035], ["N", "1a", 0.7422, 0.271, 0.2511], ["N", "1a", 0.7628, 0.8131, 0.3352], ["N", "1a", 0.9743, 0.2731, 0.5635], ["N", "1a", 0.9774, 0.0066, 0.7496]], "relaxed_in": "r²SCAN", "starting_structure": "a calculated one from the Materials Project"}, "values": {"bulk_modulus_GPa": 226, "shear_modulus_GPa": 108, "young_modulus_GPa": 280, "poisson_ratio": 0.29, "elastically_stable": true, "elastic_constants_GPa": {"C11": 374, "C12": 152, "C13": 150, "C22": 373, "C23": 154, "C33": 374, "C44": 110, "C55": 106, "C66": 107, "C14": 2.4, "C15": 0.2, "C16": -1.2, "C24": -1.4, "C25": -0.1, "C26": -6.9, "C34": 1.4, "C35": 1.9, "C36": 8.1, "C45": 7.6, "C46": 0.1, "C56": 0.1}, "density_g_per_cm3": 10.5, "hydrostatic_bulk_modulus_GPa": 226, "bulk_modulus_bounds_GPa": [226, 226], "shear_modulus_bounds_GPa": [108, 109], "universal_anisotropy_index": 0.02, "bulk_over_shear_modulus": 2.09, "young_moduli_along_x_y_z_GPa": [287, 282, 285], "linear_compressibilities_along_x_y_z_per_TPa": [1.48, 1.47, 1.47], "longitudinal_sound_speed_km_per_s": 5.94, "transverse_sound_speed_km_per_s": 3.21, "mean_sound_speed_km_per_s": 3.59, "debye_temperature_K": 458, "minimum_lattice_thermal_conductivity_W_per_m_K": 1.3}, "ground_state": {"method": "r²SCAN", "program": "dft", "energy_above_hull_meV_per_atom": 0, "magnetic_order": "none"}, "run_times": {"this_property": ["r²SCAN relaxation in a fixed cell for the elastic constants, 5 runs (40 atoms, 48 k-points): from 71 s (4 steps) to 5.7 min (5 steps) on 16 vCPUs, summing to 12 min.", "r²SCAN relaxation in a fixed cell for the elastic constants, 8 runs (40 atoms, 48 k-points): from 6 s (3 steps) to 8 s (5 steps) on one H100 GPU, summing to 56 s.", "Together these used 3.3 vCPU-hours and 56 s of an H100."]}}